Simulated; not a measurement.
{"formula": "Ba2(BO3)Br", "space_group": "P-3m1", "property": "point defect", "of": {"defect": "O on Br's site"}, "method": {"name": "r²SCAN supercell at one k-point, searched from several starting structures in PBEsol, corrected for its size, and set against HSE06's band edges", "program": "VASP 6.6.1, with our DFT code for the band edges and the permittivity, and pydefect 0.10.1 for the correction"}, "notes": ["Charges from +1 to −1 were calculated, in a supercell of 56 atoms whose images lie 11.1 Å apart. There, at one mean-value k-point, away from Γ, VASP relaxed eight defect structures with PBEsol, and then, with r²SCAN, the best at each charge that the defect held. A relaxation stops, often at its first step in the second functional, once it is predicted to gain under 4 meV more in the first or 8 meV in the second, and that gain is counted. One that runs out of steps may have up to 50 meV left. The size correction (after Kumagai and Oba) uses a static permittivity of 7.5 to 9.5 by axis.", "The remaining notes are on the crystal's structure and ground state.", "The gap in r²SCAN is typically 20 to 30% too narrow, by our tests."], "caution": "Some of these results are doubtful; see the notes after them.", "structure": {"cell": {"a": 5.527, "c": 11.089}, "sites": [["Ba", "2d", "1/3", "2/3", 0.0733], ["Ba", "2d", "1/3", "2/3", 0.7019], ["B", "2c", 0, 0, 0.1322], ["O", "6i", 0.1449, 0.8551, 0.8681], ["Br", "2d", "1/3", "2/3", 0.3874]], "relaxed_in": "r²SCAN", "starting_structure": "a calculated one from the Open Quantum Materials Database"}, "values": {"host_band_gap_eV": 4.89, "stable_charges": [0, -1], "transition_levels": [{"charges": "0/-1", "above_valence_band_eV": 1.38, "below_conduction_band_eV": 3.5}], "formation_energy_with_fermi_level_at_valence_band_top_eV": {"0": 1.47, "-1": 2.85}, "formation_energy_with_fermi_level_in_mid_gap_eV": 0.4, "growth_for_these_energies": {"favours_the_defect": "most", "chemical_potentials_from_elements_at_0_K_eV": {"O": -1.1, "Br": -1.87}, "in_equilibrium_with": ["O₂ gas at 1000 K and 1 bar", "solid Ba₅(BO₃)₃Br from the Materials Project", "solid BaO from the Materials Project"]}, "opposite_growth": {"chemical_potentials_from_elements_at_0_K_eV": {"O": -4.41, "Br": -2.67}, "in_equilibrium_with": ["solid Ba₃(BO₃)Br₃ from the Materials Project", "solid BaB₆ from the Materials Project", "solid Ba₂B₅O₉Br from the Materials Project"], "adds_to_formation_energy_eV": 2.51}, "unpaired_electrons": {"0": 1, "-1": 0}, "capture_of_a_carrier": {"charge_before": 0, "captures": "electron", "zero_phonon_line_eV": 3.5, "relaxation_energy_eV": 1.27, "mean_phonon_energy_meV": 27, "huang_rhys_factor": 46.5, "classical_barrier_to_nonradiative_capture_eV": 0.99, "emission_peak_if_radiative_eV": 2.24, "emission_width_at_300_K_eV": 0.63}}, "ground_state": {"method": "r²SCAN", "program": "our DFT code", "energy_above_hull_meV_per_atom": 0, "magnetic_order": "none"}, "notes_on_the_results": {"notes": ["Aligned by the mean electrostatic potential, HSE06's valence-band top lies 0.78 eV below r²SCAN's, and its conduction-band bottom 0.21 eV above r²SCAN's, whose gap is 3.89 eV with the supercell's settings. Unless it is said below, a deep level stays put while those edges move, so its depth changes by that edge's shift.", "At a charge of −1, it has 4 Ba at 2.67 to 2.72 Å and 6 O at 3.50 Å, where Br had 5 Ba at 3.34 to 3.49 Å, 6 O at 3.96 Å and 3 Br at 4.05 Å (of which 1 Ba is now 4.25 Å away and 3 Br are now 4.54 Å away), and lies 0.8 Å off the site. At a charge of 0, with one unpaired electron and 94% of the atoms' spin on one O, it has 4 Ba at 2.78 to 3.06 Å and 6 O at 3.53 Å, where Br had 5 Ba at 3.34 to 3.49 Å, 6 O at 3.96 Å and 3 Br at 4.05 Å (of which 1 Ba is now 4.20 Å away and 3 Br are now 4.43 Å away), and lies 0.7 Å off the site.", "At a charge of 0 the defect can capture an electron from the conduction-band bottom, which frees 3.50 eV. The atoms then move, by 6.8 amu^½ Å in mass-weighted distance, and give 1.27 eV to phonons, so the emission peaks at 2.24 eV. Of that relaxation, 0.47 eV is the correction for the cell's size, mostly for the ions' polarisation beyond it. The motion and its forces are only those within the cell. By the forces that set off that motion, the phonons' mean energy is 27 meV, and so the Huang–Rhys factor is 46. That makes the band 0.44 eV wide at half its height in the cold, and 0.63 eV at 300 K. The two states' parabolas cross 0.99 eV up, which is the classical barrier to capture without light. Any error in HSE06's gap passes into these energies. Stiff modes rule the phonons' mean energy, so the Huang–Rhys factor is a lower bound. In our tests in GaN, this method's emission peaks were 0.15 to 0.9 eV too low.", "Br₂ and O₂ are taken as no richer than at 1000 K and 1 bar, and all else is at 0 K. With the Fermi level less than 2.04 eV below the conduction-band bottom its energy is below zero, so it would form until it had pushed the Fermi level back.", "Only the nearest neighbours are listed, so longer bonds may be left out. HSE06 often makes so wide a gap too narrow, by a few tenths of an eV or, in the widest, by over 2 eV, so levels may lie further from one edge or both than is given, and one just inside the true gap may be missed. The edges' error also passes into the formation energies of charged states, and of those with a shallow or localised carrier."], "on_the_method": {"known_error": "This sort of defect wasn't checked systematically, but donors' levels deeper than 0.1 eV were 0.4 eV from measured ones on average, and anion vacancies' 0.6 eV; formation energies were 0.5 eV off for Schottky and Frenkel pairs, nearly all in halides, and a like calculation of neutral oxygen vacancies was 0.8 eV off."}}, "run_times": {"this_property": ["Our DFT code, r²SCAN single point (14 atoms, 36 k-points): 6 s on 4 vCPUs (Intel Xeon).", "Our DFT code, HSE06 single point with band energies (14 atoms, 36 k-points, bands at 1 k-point): 27 s on 16 vCPUs (Intel Xeon).", "Our DFT code, r²SCAN single point with band energies (14 atoms, 81 k-points, bands at 4 k-points): 6 s on 4 vCPUs (Intel Xeon).", "Our DFT code, r²SCAN DFPT Γ-point phonons, permittivity and Born charges with their ground state (14 atoms, 36 k-points, further k-points of its own for the field's response): 22 s on 16 vCPUs (AMD EPYC).", "pydefect, finite-size charge corrections, 9 runs: 2 to 3 s each on 4 vCPUs, summing to 21 s.", "Its runs, timed or not, include those on the perfect crystal, and any on an element, but not those behind its hull of competing phases."]}}